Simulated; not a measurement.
{"formula": "Y11Rh4In9", "space_group": "Cmmm", "property": "plasma frequency and Fermi velocity", "method": {"name": "r²SCAN", "program": "The DFT code and BoltzTraP2 26.3.1", "known_error": "In our tests on 28 metals, its plasma frequencies missed the measured ones by 13% in the median and were mostly too high, most of all in the magnets Fe and FeSn, at 1.7 and 2.6 times the measured."}, "notes": ["BoltzTraP2 interpolated the bands from 180 irreducible k-points. The sums over the Fermi surface are at 300 K, without spin–orbit coupling. The plasma frequency is Drude's, unscreened. All electrons are taken to have one mean free path λ, which isn't calculated. Correlations that make electrons heavier are left out."], "structure": {"cell": {"a": 14.555, "b": 21.781, "c": 3.676}, "sites": [["Y", "2a", 0, 0, 0], ["Y", "4g", 0.3119, 0, 0], ["Y", "4i", 0, 0.1624, 0], ["Y", "4i", 0, 0.3749, 0], ["Y", "8p", 0.2464, 0.1689, 0], ["Rh", "8q", 0.154, 0.3982, 0.5], ["In", "2c", 0.5, 0, 0.5], ["In", "8q", 0.1042, 0.2643, 0.5], ["In", "8q", 0.1475, 0.0706, 0.5]], "relaxed_in": "r²SCAN", "starting_structure": "a calculated one from the Alexandria database"}, "values": {"plasma_frequency_eV": 2.85, "rms_fermi_velocity_1e5_m_per_s": 3.85, "resistivity_times_mean_free_path_1e-16_ohm_m2": 28.1, "lowest_plasma_frequency_eV": 1.27, "highest_plasma_frequency_eV": 4.41, "resistivity_times_mean_free_path_along_best_axis_1e-16_ohm_m2": 13.4, "resistivity_times_mean_free_path_along_worst_axis_1e-16_ohm_m2": 81.3}, "ground_state": {"method": "r²SCAN", "program": "dft", "energy_above_hull_meV_per_atom": 0, "magnetic_order": "none"}, "notes_on_the_results": {"notes": ["The plasma frequency is 4.41 eV along c, 1.83 along a and 1.27 along b, with a root mean square of 2.85. On their own k-mesh, these sums have 0.51 states per eV and atom at the Fermi level.", "The resistivity times λ is 13.4 × 10⁻¹⁶ Ω m² along c, 51.1 along a and 81.3 along b, with a harmonic mean of 28.1."]}, "run_times": {"this_property": ["r²SCAN single point with band energies, 5 runs (24 atoms, 99 k-points): from 41 s (bands at 36 k-points) to 1.9 min (bands at 320 k-points) on 16 vCPUs, summing to 6.2 min.", "BoltzTraP2, band interpolation and Boltzmann transport, 3 runs (24 atoms): from 3 s (14 bands, 36 irreducible k-points) to 4 s (15 bands, 180 irreducible k-points) on 4 vCPUs, summing to 10 s.", "Together these used 99 vCPU-minutes."]}}